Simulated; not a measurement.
{"formula": "ZnRuTeO6", "space_group": "P4_2nm", "property": "phonon spectrum", "method": {"name": "harmonic phonons by finite displacements in r²SCAN", "program": "The DFT code for the forces and phonopy 4.13 for the interpolation, with our own scripts for the force constants and sums", "known_error": "In our tests of r²SCAN on magnetic insulators, mostly with a U, the highest optical frequency at Γ, without any longitudinal shift, was typically 1% from the measured one and at worst 35% (17 crystals), and the entropy, which lacks the spins' part, up to 22% too low (4)."}, "notes": ["The force constants are from frozen waves at 6 distinct wavevectors, on a superlattice that is at least 9 Å across.", "The LO–TO splitting is from Born charges and ε∞ found by perturbation theory with PBEsol+U, on the crystal as relaxed in PBEsol+U, with a U of 3.5 eV on Ru, so the longitudinal modes and the highest frequency are less sure than the rest.", "On a superlattice under 10 Å across the displacements may be off by 5% or more, since it has few of the long waves on which they rest.", "The sums over the modes are given whether or not the crystal survives to each temperature, and leave out anharmonicity, thermal expansion and the spins' part.", "An instability between the calculated wavevectors could be missed, as could a weak one to a uniform strain.", "The Debye temperature is that of a Debye spectrum with the same mean frequency, and can lie far from the usual one, which rests on the sound waves.", "The dispersion's lines are in the reciprocal axes of the conventional cell, and run from Γ up to the wave that doubles the primitive cell. A point with * is interpolated, which is least sure for the lowest branches, and can make a real mode imaginary. At ζ = 0 the longitudinal modes have their shift for that direction. On a superlattice under 10 Å across, a low mode with * can be off by half or more, as one was in our test of HfVGe.", "The values leave out spin–orbit coupling.", "The remaining notes are on the crystal's structure and ground state.", "The magnetic orders were compared without spin–orbit coupling, which is strong on Ru, and can change which is lowest.", "r²SCAN can choose the wrong magnetic order, or give one to a crystal that really has none."], "caution": "The crystal's structure or ground state is in some doubt; see the notes after the results.", "values": {"has_imaginary_modes": false, "highest_frequency_cm-1": 762, "optical_frequencies_at_gamma_cm-1": [110, 110, 117, 130, 130, 165, 187, 187, 195, 247, 250, 250, 250, 251, 263, 266, 266, 284, 284, 296, 296, 312, 312, 315, 328, 371, 388, 438, 438, 447, 488, 488, 507, 511, 511, 515, 516, 527, 527, 554, 601, 601, 610, 612, 623, 643, 643, 704, 713, 738, 751], "frequencies_at_zone_boundary_cm-1": {"Z": [65, 65, 69, 69, 139, 139, 145, 145, 150, 150, 184, 184, 208, 208, 244, 244, 273, 273, 278, 278, 288, 288, 293, 293, 319, 319, 323, 323, 381, 381, 436, 436, 493, 493, 503, 503, 509, 509, 527, 527, 528, 528, 602, 602, 604, 604, 621, 621, 643, 643, 714, 714, 747, 747], "M": [96, 96, 109, 109, 132, 132, 153, 153, 189, 189, 199, 199, 241, 241, 248, 248, 253, 253, 269, 269, 277, 277, 289, 289, 304, 304, 351, 351, 366, 366, 435, 435, 468, 468, 495, 495, 496, 496, 516, 516, 528, 528, 537, 537, 594, 594, 649, 649, 656, 656, 727, 727, 751, 751], "A": [101, 101, 107, 107, 144, 144, 170, 185, 192, 192, 195, 204, 212, 212, 236, 236, 247, 249, 264, 266, 266, 276, 284, 291, 318, 323, 345, 345, 381, 381, 432, 432, 457, 473, 494, 502, 502, 504, 507, 507, 520, 531, 538, 538, 595, 595, 643, 649, 649, 671, 726, 728, 746, 757], "X": [119, 119, 134, 134, 154, 154, 160, 160, 169, 169, 189, 189, 202, 202, 236, 236, 253, 253, 279, 279, 285, 285, 288, 288, 318, 318, 338, 338, 370, 370, 449, 449, 463, 463, 475, 475, 510, 510, 523, 523, 542, 542, 592, 592, 605, 605, 651, 651, 680, 680, 714, 714, 740, 740], "R": [124, 124, 138, 138, 149, 149, 160, 160, 171, 171, 190, 190, 223, 223, 230, 230, 246, 246, 268, 268, 279, 279, 282, 282, 323, 323, 348, 348, 366, 366, 448, 448, 468, 468, 475, 475, 509, 509, 525, 525, 543, 543, 589, 589, 607, 607, 644, 644, 698, 698, 702, 702, 738, 738]}, "dispersion_cm-1": {"(ζ, 0, 0)": {"ζ = 0": [0, 0, 0, 110, 110, 117, 130, 130, 165, 187, 195, 195, 247, 250, 250, 251, 257, 263, 266, 267, 284, 291, 296, 299, 312, 315, 328, 353, 371, 388, 438, 447, 448, 488, 488, 507, 511, 512, 515, 516, 527, 554, 571, 601, 610, 612, 623, 631, 643, 704, 706, 713, 738, 751], "ζ = 1/4*": [68, 89, 109, 120, 123, 137, 142, 151, 153, 178, 184, 195, 219, 241, 247, 250, 250, 264, 266, 276, 285, 293, 294, 301, 305, 309, 328, 358, 364, 382, 442, 450, 454, 477, 482, 484, 505, 512, 521, 523, 542, 556, 584, 590, 602, 609, 633, 634, 663, 701, 711, 712, 737, 747], "ζ = 1/2": [119, 119, 134, 134, 154, 154, 160, 160, 169, 169, 189, 189, 202, 202, 236, 236, 253, 253, 279, 279, 285, 285, 288, 288, 318, 318, 338, 338, 370, 370, 449, 449, 463, 463, 475, 475, 510, 510, 523, 523, 542, 542, 592, 592, 605, 605, 651, 651, 680, 680, 714, 714, 740, 740]}, "(ζ, ζ, 0)": {"ζ = 0": [0, 0, 0, 110, 110, 117, 130, 130, 165, 187, 195, 195, 247, 250, 250, 251, 257, 263, 266, 267, 284, 291, 296, 299, 312, 315, 328, 353, 371, 388, 438, 447, 448, 488, 488, 507, 511, 512, 515, 516, 527, 554, 571, 601, 610, 612, 623, 631, 643, 704, 706, 713, 738, 751], "ζ = 1/4*": [71, 91, 109, 136, 144, 145, 150, 167, 173, 173, 193, 196, 200, 207, 245, 252, 261, 267, 267, 277, 279, 288, 296, 298, 306, 314, 325, 359, 362, 378, 443, 446, 456, 475, 483, 493, 501, 503, 516, 525, 536, 537, 562, 596, 597, 605, 645, 646, 654, 676, 711, 729, 738, 760], "ζ = 1/2": [96, 96, 109, 109, 132, 132, 153, 153, 189, 189, 199, 199, 241, 241, 248, 248, 253, 253, 269, 269, 277, 277, 289, 289, 304, 304, 351, 351, 366, 366, 435, 435, 468, 468, 495, 495, 496, 496, 516, 516, 528, 528, 537, 537, 594, 594, 649, 649, 656, 656, 727, 727, 751, 751]}, "(0, 0, ζ)": {"ζ = 0": [0, 0, 0, 110, 110, 117, 130, 130, 165, 187, 187, 195, 250, 250, 250, 251, 251, 263, 266, 266, 284, 284, 296, 296, 312, 312, 315, 332, 371, 388, 438, 438, 488, 488, 507, 511, 511, 514, 515, 527, 527, 544, 593, 601, 601, 612, 622, 623, 643, 643, 713, 714, 742, 751], "ζ = 1/4*": [35, 35, 72, 94, 94, 126, 139, 139, 175, 178, 185, 185, 206, 238, 247, 247, 265, 269, 269, 282, 282, 294, 294, 298, 307, 316, 316, 332, 375, 386, 437, 437, 490, 490, 508, 508, 508, 512, 517, 528, 528, 539, 596, 601, 601, 611, 621, 622, 643, 643, 714, 714, 744, 750], "ζ = 1/2": [65, 65, 69, 69, 139, 139, 145, 145, 150, 150, 184, 184, 208, 208, 244, 244, 273, 273, 278, 278, 288, 288, 293, 293, 319, 319, 323, 323, 381, 381, 436, 436, 493, 493, 503, 503, 509, 509, 527, 527, 528, 528, 602, 602, 604, 604, 621, 621, 643, 643, 714, 714, 747, 747]}}, "density_of_states": {"bin_width_cm-1": 40, "percent_of_modes": [0, 1, 4, 9, 9, 5, 11, 9, 4, 4, 1, 7, 9, 6, 4, 4, 5, 3, 5, 0]}, "mean_frequency_cm-1": 384, "mean_frequency_by_element_cm-1": {"Zn": 189, "Ru": 264, "Te": 241, "O": 461}, "debye_temperature_of_the_mean_frequency_K": 738, "widest_gap_cm-1": 44, "branch_groups": [{"branches": 30, "range_cm-1": [0, 388], "kinetic_energy_percent": {"O": 45, "Zn": 20, "Te": 18, "Ru": 18}}, {"branches": 24, "range_cm-1": [432, 762], "kinetic_energy_percent": {"O": 94}}], "zero_point_energy_meV_per_atom": 71.5, "vibrational_free_energy_meV_per_atom": {"50 K": 71, "100 K": 70, "200 K": 63, "298 K": 49, "600 K": -29, "1000 K": -188}, "vibrational_entropy_J_per_K_mol_atoms": {"50 K": 0.7, "100 K": 3.4, "200 K": 10.5, "298 K": 17.1, "600 K": 31.8, "1000 K": 43.8}, "isochoric_heat_capacity_J_per_K_mol_atoms": {"50 K": 1.9, "100 K": 6.6, "200 K": 14.2, "298 K": 18.5, "600 K": 22.9, "1000 K": 24.2}, "isochoric_specific_heat_at_298_K_J_per_g_K": 0.426, "mean_on_site_force_constant_N_per_m": {"Zn": 162, "Ru": 520, "Te": 576, "O": 229}, "rms_displacement_along_one_axis_at_298_K_Å": {"Zn": 0.07, "Ru": 0.05, "Te": 0.05, "O": 0.073}, "rms_displacement_along_one_axis_at_0_K_Å": {"Zn": 0.04, "Ru": 0.029, "Te": 0.027, "O": 0.053}, "rms_displacement_by_axis_at_298_K_Å": {"Zn": {"c": 0.06, "perpendicular to c": 0.075}, "Ru": {"c": 0.046, "perpendicular to c": 0.051}, "Te": {"c": 0.047, "perpendicular to c": 0.051}, "O": {"c": 0.064, "perpendicular to c": 0.077}}}, "structure": {"cell": {"a": 4.601, "c": 9.289}, "sites": [["Zn", "2a", 0, 0, 0], ["Ru", "2a", 0, 0, 0.3343], ["Te", "2a", 0, 0, 0.6668], ["O", "4c", 0.1886, 0.1886, 0.4999], ["O", "4c", 0.198, 0.198, 0.8246], ["O", "4c", 0.2016, 0.2016, 0.168]], "relaxed_in": "r²SCAN", "starting_structure": "a calculated one from the Alexandria database"}, "ground_state": {"method": "r²SCAN", "program": "dft", "energy_above_hull_meV_per_atom": 0, "magnetic_order": "antiferromagnetic"}, "notes_on_the_results": {"notes": ["The optical frequencies at Γ are without the shift of the longitudinal modes, which takes none above the highest.", "The zone's boundary is listed only where a wave doubles the cell. The softest mode there has 34% of its kinetic energy on Te, 24% on Zn, 22% on Ru and 20% on O, and moves the atoms mostly perpendicular to c. Zn moves furthest.", "The forces are those of its calculated antiferromagnetic order at 0 K.", "The remaining notes are on the crystal's structure and ground state.", "Without a U, the gap in r²SCAN of a compound with moments on an open d shell can be several times too narrow."]}, "run_times": {"this_property": ["r²SCAN single point, 74 runs (spin-polarised): from 64 s (36 atoms, 256 k-points) to 8.6 min (72 atoms, 128 k-points) on 16 vCPUs (AMD EPYC), summing to 6.4 h.", "PBEsol+U single point, 2 runs (36 atoms, 32 k-points, spin-polarised): 26 to 33 s each on 4 vCPUs (AMD EPYC).", "PBEsol+U single point (36 atoms, 100 k-points, spin-polarised): 18 s on 16 vCPUs (AMD EPYC).", "PBEsol+U search for the lowest filling of the orbitals (36 atoms, 9 k-points, spin-polarised, light settings): 27 s on 4 vCPUs (AMD EPYC).", "PBEsol+U relaxation (36 atoms, 32 k-points, spin-polarised, 7 steps): 20 s on 16 vCPUs (AMD EPYC).", "PBEsol+U single point with band energies, 3 runs (36 atoms, 100 k-points, spin-polarised): from 29 s (bands at 11 k-points) to 45 s (bands at 33 k-points) on 16 vCPUs (AMD EPYC), summing to 1.9 min.", "PBEsol+U DFPT permittivity and Born charges with their ground state (36 atoms, 75 k-points, further k-points of its own for the field's response, spin-polarised): 78 s on 16 vCPUs (AMD EPYC).", "phonopy, phonon spectrum and thermal properties from given force constants (18 atoms): 2 s on 4 vCPUs (AMD EPYC).", "phonopy, phonon density of states from given force constants (18 atoms): 2 s on 4 vCPUs (AMD EPYC).", "phonopy, phonon dispersion from given force constants (18 atoms): 2 s on 4 vCPUs (AMD EPYC).", "Together these used 104 vCPU-hours."]}}